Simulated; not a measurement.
{"material": "amorphous Sr₄₀Si₃₈Al₂₂ oxide", "family": "silicate, aluminate and oxynitride glasses", "design": {"Al": 22, "Mg": 0, "Sr": 40, "La": 0, "Y": 0, "Sc": 0, "Ta": 0, "Ti": 0, "nitrogen": 0}, "nominal_atomic_percent": {"Sr": 16.06, "Si": 15.26, "Al": 8.84, "O": 59.84}, "method": "A learned potential (a NEP fitted to r²SCAN) cooled 16 melts of about 400 atoms from 3580 K at 7 K/ps in LAMMPS. Anions were kept from pairing in the melts, and any percentage of N in the name is of the anions. The densities and neighbours are the potential's, at 300 K, over the 16 that stayed amorphous. The mean coordination counts the anions around a cation, which lie within 2.4 Å of Al, 2.1 Å of Si and 3.3 Å of Sr. The neighbours are counted in the same way. The rest are means over small cells, which the potential quenched faster. r²SCAN in the DFT code relaxed the atoms without spin, in a cell whose volume the potential had set, and HSE06 was run on the result. A gap lies between a cell's highest filled and lowest empty levels at Γ, so tail and defect states count. The formation energy is from the elements' crystals and O₂ and N₂ molecules, with no correction. The quench is many orders of magnitude faster than any real melt's, and the glass has no hydrogen or pores, so a deposited film may be denser or lighter. This composition may crystallise or unmix when it is really melted.", "check_against_measurements": {"summary": "This method's density was compared with 56 measurements on bulk silicate, aluminate and oxynitride glasses, of which 23 were new after the potential's last refit. It was 4% low on average and 11% low at worst, in the only glass with Ta, and a change between two glasses was off by 3.7% (root mean square). Only one glass had Ti, and every one with nitrogen also had Mg, Sr, Sc, Y or La. The number density is the same quantity over the known mean mass, so it has the same errors. No deposited film was compared, and nor was any gap, formation energy or coordination number.", "properties": {"density": {"bar": "met", "least_change_taken_as_resolved": "8%"}, "number density": {"bar": "met", "least_change_taken_as_resolved": "8%"}}}, "density_g_per_cm3": {"mean": 3.395, "standard_error": 0.006}, "atoms_per_nm3": {"mean": 67.451, "standard_error": 0.119}, "mean_coordination": {"mean": 5.188, "standard_error": 0.01}, "formation_energy_ev_per_atom": {"mean": -3.163, "standard_error": 0.005}, "r2scan_gap_ev": {"mean": 4.235, "standard_error": 0.101}, "hse06_gap_ev": {"mean": 5.291, "standard_error": 0.108}, "each_glass_density_g_per_cm3": [3.405, 3.389, 3.412, 3.365, 3.375, 3.354, 3.398, 3.376, 3.388, 3.426, 3.393, 3.415, 3.387, 3.374, 3.443, 3.423], "neighbours": {"Al": {"O": {"number": 4.051, "distance_angstrom": 1.77}}, "Si": {"O": {"number": 4.0, "distance_angstrom": 1.637}}, "Sr": {"O": {"number": 6.944, "distance_angstrom": 2.68}}}, "small_cells": {"asked": 6, "relaxed": 6, "with_hse06": 6, "whose_relaxation_ended_early": 0, "with_crystalline_order": 0}, "run_times": ["a learned potential's quench at 7 K/ps in LAMMPS, 4 melts to a run, 4 runs (398 to 401 atoms): 3,312 to 3,410 s each on 4 vCPUs (AMD EPYC).", "a learned potential's quench of 6 small cells in LAMMPS (82 atoms): 180 s on 4 vCPUs (AMD EPYC).", "r²SCAN relaxation, 6 runs (77 to 82 atoms): 24 to 38 s each on 16 vCPUs (AMD EPYC, Intel Xeon).", "r²SCAN single point, 6 runs (77 to 82 atoms): 7 to 12 s each on 16 vCPUs (AMD EPYC, Intel Xeon).", "HSE06 single point, 6 runs (77 to 82 atoms): 16 to 39 s each on 16 vCPUs (AMD EPYC, Intel Xeon)."]}